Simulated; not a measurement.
{"formula": "Pt2Ag4Au3", "space_group": "C2/m", "property": "plasma frequency and Fermi velocity", "method": {"name": "r²SCAN", "program": "The DFT code and BoltzTraP2 26.3.1", "known_error": "In our tests on 28 metals, its plasma frequencies missed the measured ones by 13% in the median and were mostly too high, most of all in the magnets Fe and FeSn, at 1.7 and 2.6 times the measured."}, "notes": ["BoltzTraP2 interpolated the bands from 3033 irreducible k-points. The sums over the Fermi surface are at 300 K, without spin–orbit coupling. The plasma frequency is Drude's, unscreened. All electrons are taken to have one mean free path λ, which isn't calculated. Correlations that make electrons heavier are left out."], "structure": {"cell": {"a": 12.15, "b": 4.073, "c": 6.444, "beta": 108.71}, "sites": [["Pt", "4i", 0.33, 0, -0.0004], ["Ag", "4i", 0.2224, 0, 0.3313], ["Ag", "4i", 0.4452, 0, 0.6711], ["Au", "2a", 0, 0, 0], ["Au", "4i", 0.112, 0, 0.6687]], "relaxed_in": "r²SCAN", "starting_structure": "a calculated one from the Alexandria database"}, "values": {"plasma_frequency_eV": 6.0, "rms_fermi_velocity_1e5_m_per_s": 8.31, "resistivity_times_mean_free_path_1e-16_ohm_m2": 12.1, "lowest_plasma_frequency_eV": 5.58, "highest_plasma_frequency_eV": 6.33, "resistivity_times_mean_free_path_along_best_axis_1e-16_ohm_m2": 10.8, "resistivity_times_mean_free_path_along_worst_axis_1e-16_ohm_m2": 14.5}, "ground_state": {"method": "r²SCAN", "program": "dft", "energy_above_hull_meV_per_atom": 31, "magnetic_order": "none"}, "notes_on_the_results": {"notes": ["The plasma frequency is 6.33 eV normal to the bc plane, 6.05 along b and 5.58 along c, with a root mean square of 6.00. On their own k-mesh, these sums have 0.33 states per eV and atom at the Fermi level.", "The resistivity times λ is 10.8 × 10⁻¹⁶ Ω m² at 5° from the normal to the bc plane, 11.6 along b and 14.5 at 5° from c, with a harmonic mean of 12.1."]}, "run_times": {"this_property": ["r²SCAN single point with band energies, 10 runs (9 atoms, 288 k-points): from 11 s (bands at 144 k-points) to 25 s (bands at 1,011 k-points) on 16 vCPUs (AMD EPYC), summing to 2.9 min.", "BoltzTraP2, band interpolation and Boltzmann transport, 4 runs (9 atoms, 5 bands): from 10 s (144 irreducible k-points) to 47 s (3,033 irreducible k-points) on 4 vCPUs (Intel Xeon), summing to 94 s.", "Together these used 52 vCPU-minutes."]}}